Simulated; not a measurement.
{"material": "amorphous SiO₂/largely crystalline HfO₂ with an oxide layer of 50% Ce and 50% Sc", "family": "dipole layers between amorphous silica and largely crystalline hafnia", "design": {"dopant": "Sc", "codopant": "Ce", "share": 50}, "added_cations_1e14_per_cm2": {"Ce": 3.63, "Sc": 3.63}, "method": "Learned potentials made this structure. NEP89 quenched the two films, and PET-MAD relaxed them, and then, with every mass set to 25 u, melted the middle of the stack at 5000 K, held it at 3200 K for 4.5 ps, cooled it to 1400 K in 9 ps and then to 100 K, and relaxed it. r²SCAN at 500 eV (PAW, Γ point, dipole correction) then relaxed it for up to 12 steps, towards 0.12 eV/Å. Atoms tagged 0 stayed where the potentials put them, and those tagged 2 moved as one body. The undoped stacks' and crystalline oxides' values were calculated beforehand in the DFT code, with the same PAW files. A threshold shift is the vacuum step of a blank, which is the same stack with a layer of HfO₂, less this stack's.", "check_against_measurements": "This method missed its check: for six elements, differences between mean shifts were 0.32 V off, where 0.25 was allowed and predicting no change gives 0.44. That supports a large change's direction, and not its size. The other quantities are unchecked. No measured shift was compared for Ce. Measured with Sc alone, in other stacks: −0.05 V for a whole film of its oxide, with fixed charge taken out (Adachi et al., ECS Transactions 11(4), 157, 2007).", "limits": "There is no silicon channel, gate metal or fixed charge, and the layer was put at the interface by hand. The potentials have no explicit long-range electrostatics. PET-MAD's energies favour large dipoles more than r²SCAN's do, so it probably exaggerates differences between layers. The slab's free faces can set its gap. The melt's height is fixed by an assumed volume for each oxide, which the added thickness mostly repeats.", "note": "This is one small glass. Its step scatters from glass to glass by 0.6 to 1.2 V, depending on the layer, so only the mean of many is a prediction. A state's shares are as the DFT code divides it among the atoms, and another division would give other shares.", "zero_of_the_shifts": "The blank only adds HfO₂ to HfO₂, which should shift nothing, yet its vacuum step lies 0.26 ± 0.05 V from that of the stack with no layer, for an unknown cause. So the zero of these shifts is unsure by about that much, and those from the blank were mostly more negative than the measured ones.", "threshold_shift_of_all_cells_V": {"mean": -0.417, "standard_error": 0.062, "cells": 126, "mean_from_the_stack_with_no_layer": -0.152}, "r2SCAN": {"vacuum_step_hafnia_less_silica_eV": -1.67, "slab_gap_eV": 1.781, "highest_filled_state_shares": {"O": 0.9, "Si": 0.01, "Hf": 0.02, "Sc": 0.01, "Ce": 0.07}, "lowest_empty_state_shares": {"O": 0.05, "Si": 0.0, "Hf": 0.0, "Sc": 0.0, "Ce": 0.94}, "threshold_shift_V": 0.044, "largest_force_left_eV_per_angstrom": 0.119, "dopants": {"Ce": {"effective_coordination_number": 5.01, "oxygen_bond_angstrom": 2.235, "share_of_its_oxygens_on_Si": 0.32, "share_of_its_oxygens_on_Hf": 0.63}, "Sc": {"effective_coordination_number": 4.84, "oxygen_bond_angstrom": 2.074, "share_of_its_oxygens_on_Si": 0.35, "share_of_its_oxygens_on_Hf": 0.53}}, "Si_O_Si_bridges": 40, "oxygens_on_one_Si": 17, "O_O_bonds": 0}, "structure_from_the_learned_potentials": {"cell_angstrom": [10.5, 10.5, 29.0], "elements": "O Si O O O O O O O O O O O Si Si Si O O Si Si O O O O Si Si O Si Si O Si O Si O O O O Si O Si Si O O O Si O O O O O Si O O O O O O O Si O Si O Si O O Si Si Si Si O O O O Hf O O O Hf O O O Hf O O Hf O O Hf Hf O O Hf O O O O Hf O O O O Hf Hf O Hf O Hf Hf O Hf O O O Hf O O Hf O O Hf O O O Hf Hf O Hf O O O O Hf Hf O O Hf O O O O O Hf O O O Sc O Ce Sc O O O Ce O Sc Sc O O Ce O Ce O O O O O", "tags": "1001100011101111001100100000111001101100011111010110100111100001110011001211212221112211222111111221212222212112122211212211211122122112211122211111111111111111111111", "positions_angstrom": [[10.404, 0.628, 15.74], [8.002, 7.991, 6.008], [7.133, 3.147, 7.379], [7.847, 6.562, 9.435], [10.48, 2.464, 10.504], [8.863, 3.274, 5.471], [6.727, 7.056, 5.621], [1.797, 2.548, 8.458], [8.158, 5.794, 16.033], [1.841, 3.53, 12.03], [7.477, 8.964, 13.298], [3.029, 1.208, 6.544], [1.82, 2.703, 15.216], [2.247, 4.266, 15.338], [6.101, 1.142, 10.823], [0.473, 3.862, 11.2], [7.755, 9.486, 5.346], [6.931, 1.698, 5.122], [5.683, 3.924, 11.325], [2.154, 8.408, 11.426], [6.109, 5.636, 7.754], [7.339, 0.576, 7.482], [5.126, 2.442, 10.842], [2.779, 5.827, 8.36], [5.842, 5.8, 6.167], [6.678, 1.872, 8.249], [9.803, 2.257, 7.927], [6.895, 0.259, 5.924], [4.602, 9.136, 9.554], [4.166, 8.829, 16.343], [0.376, 2.984, 18.859], [10.271, 7.116, 8.139], [10.006, 3.238, 6.608], [5.581, 10.247, 10.222], [0.991, 5.098, 15.957], [5.298, 10.439, 5.926], [5.703, 5.124, 10.232], [6.644, 10.296, 13.568], [10.113, 4.796, 7.054], [2.876, 5.554, 6.76], [8.895, 7.682, 8.797], [7.247, 1.685, 9.761], [5.107, 9.932, 14.038], [7.615, 5.624, 13.404], [8.307, 4.316, 12.796], [5.693, 6.436, 15.029], [8.03, 8.326, 7.593], [0.85, 4.859, 9.973], [1.516, 6.285, 6.175], [9.546, 0.384, 13.149], [3.05, 4.578, 12.423], [4.183, 9.732, 8.092], [2.644, 5.019, 13.926], [0.881, 2.665, 5.959], [4.234, 6.1, 6.036], [9.124, 8.737, 9.99], [4.642, 4.19, 12.566], [3.346, 9.119, 10.563], [2.096, 5.901, 9.859], [3.01, 3.944, 6.566], [10.464, 6.344, 6.715], [6.355, 4.455, 5.352], [4.367, 0.51, 7.129], [6.751, 0.788, 12.256], [0.412, 0.309, 9.339], [6.251, 6.293, 9.234], [2.219, 2.569, 6.878], [7.271, 3.165, 5.766], [0.429, 1.866, 9.024], [5.353, 7.677, 9.413], [9.401, 7.14, 5.709], [5.075, 1.674, 8.032], [0.518, 8.21, 16.398], [9.271, 10.037, 23.45], [7.488, 4.686, 19.928], [0.504, 7.019, 20.164], [5.77, 8.573, 22.057], [2.234, 0.607, 19.692], [2.271, 0.796, 21.87], [2.271, 3.321, 22.058], [7.521, 0.83, 23.826], [7.492, 8.506, 18.211], [3.601, 4.299, 16.276], [6.022, 4.477, 17.907], [7.52, 7.454, 22.346], [4.019, 6.081, 23.818], [5.724, 7.252, 18.244], [10.06, 6.437, 16.121], [2.271, 10.038, 23.451], [4.022, 8.889, 23.878], [9.269, 0.79, 21.867], [5.766, 0.557, 19.755], [7.588, 1.918, 20.22], [9.629, 4.168, 18.737], [5.956, 1.903, 18.29], [9.43, 6.981, 18.086], [7.666, 3.154, 18.51], [4.021, 0.831, 23.821], [2.271, 8.571, 22.059], [2.34, 7.26, 18.294], [5.771, 6.047, 21.865], [2.385, 5.904, 19.782], [4.02, 2.206, 22.351], [9.27, 3.316, 22.062], [5.771, 4.79, 23.447], [7.518, 3.64, 23.876], [4.019, 7.457, 22.348], [1.904, 0.971, 16.204], [7.52, 8.888, 23.873], [5.795, 5.83, 19.645], [3.932, 1.283, 16.576], [0.522, 3.638, 23.876], [7.598, 7.202, 20.09], [5.772, 10.039, 23.45], [9.272, 8.568, 22.058], [0.518, 6.079, 23.826], [9.238, 0.446, 19.77], [3.948, 9.918, 19.782], [9.274, 6.04, 21.866], [4.041, 8.464, 18.33], [2.265, 6.045, 21.868], [4.021, 3.64, 23.876], [9.535, 1.879, 18.353], [0.572, 8.515, 18.428], [0.52, 7.451, 22.352], [3.924, 1.921, 20.109], [9.173, 5.889, 19.779], [3.106, 5.519, 11.09], [0.521, 8.887, 23.878], [7.52, 6.082, 23.818], [7.485, 8.581, 16.259], [2.27, 4.789, 23.45], [7.52, 2.203, 22.352], [1.484, 4.264, 19.121], [4.067, 7.196, 20.228], [0.521, 2.202, 22.35], [5.77, 3.323, 22.056], [5.813, 9.801, 18.063], [2.081, 9.94, 17.94], [0.582, 9.93, 20.032], [5.773, 0.797, 21.869], [9.271, 4.788, 23.45], [0.518, 0.828, 23.822], [9.305, 9.542, 18.274], [4.078, 4.73, 19.654], [7.514, 7.401, 14.567], [2.171, 10.019, 14.782], [6.454, 4.677, 15.482], [3.628, 8.66, 14.42], [7.759, 2.957, 16.501], [1.569, 7.351, 10.325], [9.768, 4.466, 12.075], [4.074, 3.155, 18.071], [7.057, 0.656, 14.915], [8.738, 1.768, 15.198], [5.425, 10.481, 16.185], [9.642, 7.373, 14.398], [8.44, 3.258, 14.0], [9.658, 10.436, 11.084], [7.217, 3.685, 11.749], [0.077, 9.362, 14.364], [0.531, 2.076, 20.273], [7.458, 9.909, 19.894], [1.643, 2.035, 18.086], [2.749, 7.869, 12.831], [0.903, 9.361, 11.902]]}, "structure_after_r2SCAN": {"cell_angstrom": [10.5, 10.5, 29.0], "elements": "O Si O O O O O O O O O O O Si Si Si O O Si Si O O O O Si Si O Si Si O Si O Si O O O O Si O Si Si O O O Si O O O O O Si O O O O O O O Si O Si O Si O O Si Si Si Si O O O O Hf O O O Hf O O O Hf O O Hf O O Hf Hf O O Hf O O O O Hf O O O O Hf Hf O Hf O Hf Hf O Hf O O O Hf O O Hf O O Hf O O O Hf Hf O Hf O O O O Hf Hf O O Hf O O O O O Hf O O O Sc O Ce Sc O O O Ce O Sc Sc O O Ce O Ce O O O O O", "tags": "1001100011101111001100100000111001101100011111010110100111100001110011001211212221112211222111111221212222212112122211212211211122122112211122211111111111111111111111", "positions_angstrom": [[10.924, 0.743, 15.606], [8.002, 7.991, 6.008], [7.133, 3.147, 7.379], [7.871, 6.549, 9.432], [10.561, 2.508, 10.506], [8.863, 3.274, 5.471], [6.727, 7.056, 5.621], [1.797, 2.548, 8.458], [8.562, 5.991, 15.87], [1.956, 3.603, 12.027], [8.07, 9.142, 13.087], [3.029, 1.208, 6.544], [2.328, 2.803, 15.107], [2.638, 4.381, 15.292], [6.224, 1.158, 10.79], [0.6, 3.896, 11.16], [7.755, 9.486, 5.346], [6.931, 1.698, 5.122], [5.784, 3.944, 11.296], [2.263, 8.451, 11.441], [6.109, 5.636, 7.754], [7.339, 0.576, 7.482], [5.235, 2.435, 10.887], [2.779, 5.827, 8.36], [5.842, 5.8, 6.167], [6.678, 1.872, 8.249], [9.803, 2.257, 7.927], [6.895, 0.259, 5.924], [4.674, 9.162, 9.543], [4.635, 8.91, 16.222], [0.942, 3.084, 18.698], [10.271, 7.116, 8.139], [10.006, 3.238, 6.608], [5.674, 10.268, 10.209], [1.345, 5.116, 15.956], [5.298, 10.439, 5.926], [5.731, 5.128, 10.201], [7.101, 10.368, 13.446], [10.113, 4.796, 7.054], [2.876, 5.554, 6.76], [8.895, 7.682, 8.797], [7.317, 1.738, 9.72], [5.628, 9.825, 13.912], [7.86, 5.809, 13.242], [8.458, 4.444, 12.673], [6.083, 6.639, 14.911], [8.03, 8.326, 7.593], [0.955, 4.888, 9.939], [1.516, 6.285, 6.175], [9.89, 0.64, 13.163], [3.177, 4.65, 12.383], [4.183, 9.732, 8.092], [2.848, 5.179, 13.87], [0.881, 2.665, 5.959], [4.234, 6.1, 6.036], [9.13, 8.733, 9.991], [4.753, 4.224, 12.529], [3.453, 9.156, 10.588], [2.162, 5.954, 9.858], [3.01, 3.944, 6.566], [10.464, 6.344, 6.715], [6.355, 4.455, 5.352], [4.367, 0.51, 7.129], [7.066, 0.831, 12.121], [0.366, 0.32, 9.364], [6.278, 6.303, 9.218], [2.219, 2.569, 6.878], [7.271, 3.165, 5.766], [0.427, 1.872, 9.027], [5.405, 7.7, 9.402], [9.401, 7.14, 5.709], [5.075, 1.674, 8.032], [1.044, 8.268, 16.23], [9.838, 10.121, 23.279], [8.041, 4.796, 19.736], [1.053, 7.105, 19.982], [6.338, 8.658, 21.885], [2.775, 0.695, 19.536], [2.838, 0.881, 21.699], [2.839, 3.406, 21.887], [8.088, 0.915, 23.654], [8.039, 8.625, 18.047], [4.018, 4.487, 16.18], [6.53, 4.581, 17.739], [8.087, 7.539, 22.175], [4.586, 6.166, 23.646], [6.292, 7.35, 18.076], [10.494, 6.549, 15.96], [2.838, 10.123, 23.28], [4.589, 8.973, 23.706], [9.836, 0.875, 21.696], [6.306, 0.665, 19.586], [8.158, 2.004, 20.052], [10.209, 4.273, 18.626], [6.498, 2.023, 18.143], [9.91, 7.093, 17.911], [8.218, 3.246, 18.343], [4.588, 0.915, 23.65], [2.838, 8.656, 21.888], [2.888, 7.353, 18.134], [6.339, 6.132, 21.694], [2.937, 5.995, 19.614], [4.588, 2.29, 22.18], [9.838, 3.401, 21.89], [6.338, 4.875, 23.276], [8.085, 3.725, 23.705], [4.586, 7.542, 22.177], [2.44, 1.052, 16.062], [8.087, 8.973, 23.702], [6.35, 5.927, 19.472], [4.473, 1.375, 16.447], [1.089, 3.722, 23.705], [8.148, 7.31, 19.939], [6.339, 10.124, 23.279], [9.84, 8.652, 21.887], [1.085, 6.163, 23.655], [9.795, 0.543, 19.598], [4.478, 10.016, 19.636], [9.841, 6.125, 21.694], [4.596, 8.545, 18.202], [2.832, 6.13, 21.696], [4.588, 3.725, 23.705], [10.109, 1.988, 18.201], [1.122, 8.611, 18.254], [1.087, 7.536, 22.18], [4.474, 2.019, 19.939], [9.717, 6.0, 19.617], [3.21, 5.596, 11.064], [1.088, 8.972, 23.707], [8.087, 6.166, 23.646], [7.907, 8.797, 16.084], [2.838, 4.874, 23.278], [8.087, 2.288, 22.18], [2.083, 4.34, 18.946], [4.626, 7.292, 20.054], [1.088, 2.287, 22.179], [6.338, 3.407, 21.885], [6.318, 9.894, 17.928], [2.598, 10.04, 17.78], [1.13, 10.015, 19.876], [6.34, 0.881, 21.698], [9.838, 4.873, 23.279], [1.086, 0.913, 23.651], [9.862, 9.649, 18.092], [4.631, 4.834, 19.495], [7.93, 7.552, 14.408], [2.694, 10.108, 14.659], [6.861, 4.844, 15.386], [4.073, 8.629, 14.337], [8.332, 3.062, 16.372], [1.646, 7.399, 10.352], [9.917, 4.575, 11.991], [4.58, 3.247, 17.927], [7.466, 0.79, 14.751], [9.202, 1.881, 14.973], [5.943, 10.502, 16.039], [10.062, 7.517, 14.271], [8.582, 3.422, 13.904], [9.663, 10.412, 11.135], [7.33, 3.782, 11.693], [0.561, 9.498, 14.251], [1.103, 2.174, 20.11], [8.007, 10.012, 19.7], [2.206, 2.125, 17.933], [2.847, 7.962, 12.871], [1.018, 9.423, 11.879]]}, "run_times": ["melt and quench of 2 cells with the learned potential PET-MAD, 64 runs (166 atoms): 2,159 to 4,455 s each on 4 vCPUs (AMD EPYC, Intel Xeon).", "r²SCAN relaxation, 127 runs (166 atoms): 387 to 5,953 s each on 16 vCPUs (AMD EPYC, Intel Xeon).", "HSE06 single point, 4 runs (166 atoms): 468 to 1,099 s each on 16 vCPUs (AMD EPYC, Intel Xeon)."]}